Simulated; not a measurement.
{"fragment": "Si3H8", "formula": "Si3H8", "covered_by": "PF3*, 7 in the cell, or 4.4 a nm²", "face": "MnP-type RhSi(011)", "about": "Part of a network of reactions for the thermal atomic layer deposition of RhSi on itself. The slab was cut from the crystal at rev-vdW-DF2's lattice (a = 5.570, b = 3.107, c = 6.393 Å), and is 7.0 Å thick, with its lowest 50% of atoms held and Si outermost. In rev-vdW-DF2 it had the lowest surface energy of 38 endings of 9 low-index faces that aren't polar, each in its smallest cell, at chemical potentials midway between those of the film's equilibria with its two neighbouring solids. In rev-vdW-DF2's tests of this slab with Cl, CO and an adatom, a finer k-mesh than the energies' moved an energy of adsorption by up to 0.02 eV (1.2%), and more held layers by 0.05 eV (3.8%), where the percentages are of those energies' mean size. The film is taken to be this form of the crystal, though it may grow in another, or be amorphous.", "method": "Plane-wave PAW DFT in our DFT code. rev-vdW-DF2 made the structures and vibrations, from starts that learned potentials proposed, and r²SCAN+rVV10, optB88-vdW and RPBE are single points on those structures. optB88-vdW is close kin to rev-vdW-DF2, so their agreement shows little. RPBE has no dispersion, so it binds large fragments too weakly, to the slab and to each other. A star marks what is adsorbed. Energies are electronic, with no zero-point energy unless they say so. PET-MAD ran with D3 dispersion. The slab is Rh48Si48, with its lowest 48 atoms held, in a cell of 1.58 nm² by 27.5 Å, with a dipole correction. Its k-mesh is 2×2 shifted for structures and 2×2 shifted for energies, which are extrapolated from a Gaussian smearing of 0.2 eV. Each energy had a search for lower electronic states. rev-vdW-DF2's also tested for a magnet, and the other methods have spin only where it found one. In a bond or a structure the slab's atoms are marked (s) and the layer's (l), and z is from the slab's highest atom under the layer alone. Atoms count as bonded within 1.22 times the sum of their covalent radii plus 0.1 Å, and hollows of different stacking aren't told apart. Wavenumbers are with the slab held still, so by the reduced mass the stretch of a bond to one of its atoms is too low, by up to about half where that atom is much the lighter. The layer is held still too, so the stretch of a heavy atom's bond to one of its light atoms can be several times too low. The layer's copies are spectators, and whatever the equation names is added to them. Every structure has that same count, which stay whole on the slab but are arranged anew, and its energy is taken against the layer alone, as its own search arranged it, which needn't be the lowest way. What is added can squeeze the spectators into the rest of a small cell, which can cost more than on a wide face at this coverage. Only a metal atom that is added, bare or in a complex, may bond to spectators, and not if one of its ligands is their like. Any other bond to one counts as another species, and so as another step. Whether such a layer would form, or last at a process's temperature, isn't tested here.", "the_layer_alone_in_rev-vdW-DF2": {"copies_by_their_bonds": {"P to 1 Rh": 7}}, "known_errors": ["Against 9 binding energies of H, O and small molecules on Ru, Rh and Ir, derived from measurements, the mean absolute error was 0.33 eV (29% of the mean size) in rev-vdW-DF2, 0.49 (43%) in r²SCAN+rVV10, 0.33 (29%) in optB88-vdW and 0.29 (25%) in RPBE. In rev-vdW-DF2, all of them were too strong. RPBE's error is mostly that of NH₃ and two alkanes, which it binds too weakly or not at all. In rev-vdW-DF2, 7 differences between them of over 0.2 eV (0.61 on average) were 25% off, and 100% had the right sign. So rev-vdW-DF2 missed our pass mark (0.2 eV and 25%, with differences under 50% off and 85% right in sign). Trends between faces are barely tested. No measured case had a halogen, a precursor or a large ligand, or was on Mo or a compound.", "That check is of clean faces. Among spectators only two values were checked, water's binding among O on Ru and CO's barrier to burning among O on Rh (with 0.44 of a layer, against the measured 0.5), and the mean absolute error was 0.18 eV (20% of the mean size) in rev-vdW-DF2, 0.33 (37%) in r²SCAN+rVV10, 0.18 (21%) in optB88-vdW and 0.27 (30%) in RPBE. These are too few for a pass.", "A lower arrangement may exist. A fragment that is no step's reactant has seldom had such a start.", "Of 161 random states and tops on covered faces, a search twice as long from another seed found one lower by over 0.1 eV for 29 (18%), by 1.12 eV at most, and only a higher one for 25. It found one for 1 of the 2 that had none.", "In 14 random cases with no spin in the narrower cells, VASP's r²SCAN+rVV10 gave the saddles' heights over their two ends within 0.008 eV of this program's on average (1.0% of their mean size), and 0.04 eV at worst."], "search": "The learned potential PET-MAD relaxed 56 starts, and then 72 changes to the lowest. The starts brought the free molecule down onto the layer or into a hole in it, or took its poses from the clean face, so a lower form may lie behind a barrier. Some were set aside, as a spectator broke up (16 starts); it broke up (7 starts). Another learned potential relaxed the lowest again. DFT relaxed 5 of the proposed structures.", "reaction": "Si3H8(g) → Si3H8*", "its_energy_eV": {"covered": {"rev-vdW-DF2": -0.39, "r²SCAN+rVV10": -0.42, "optB88-vdW": -0.57, "RPBE": 0.19, "range": "0.76 eV, 194% of their mean size (0.18 eV without RPBE)", "signs": "differ, but only by RPBE's"}, "clean": {"rev-vdW-DF2": -1.11, "r²SCAN+rVV10": -1.34, "optB88-vdW": -0.88, "RPBE": 0.18}}, "rise_from_the_clean_face_eV": {"rev-vdW-DF2": 0.72, "r²SCAN+rVV10": 0.93, "optB88-vdW": 0.3, "RPBE": 0.02, "range": "0.91 eV, 185% of their mean size (0.63 eV without RPBE)", "signs": "too near zero to tell"}, "in_rev-vdW-DF2": {"bonded": "it lies clear of the slab", "bonded_on_the_clean_face": "Si to 1 Rh and 1 Si; H to 1 Rh (×2); H to 1 Si (×2); Si to 1 Rh", "bonds_to_the_slab_Å": "none, and the nearest contact is 3.56 Å", "own_bonds_Å": {"Si1–H2": 1.49, "Si1–H3": 1.49, "Si1–H4": 1.49, "Si1–Si5": 2.35, "Si5–H6": 1.5, "Si5–H7": 1.5, "Si5–Si8": 2.35, "Si8–H9": 1.49, "Si8–H10": 1.49, "Si8–H11": 1.49}, "bader_charge_e": 0.04, "bader_charges_e": {"Si1": 1.95, "Si5": 1.27, "Si8": 1.94}, "work_function_eV": {"the_layer_alone": 5.37, "with_it": 5.4}, "wavenumbers_cm-1": "34 37 45 52 77 94 112 159 175 344 383 413 422 451 554 583 684 686 846 862 900 919 924 928 929 2110 2131 2146 2149 2154 2160 2161 2162", "to_the_nearest_spectators_Å": ["Si1–F(l) 3.31", "Si8–F(l) 3.41", "Si5–F(l) 3.52"], "structure_Å": "Si1 0.00 0.00 5.74; H2 -1.27 -0.66 5.33; H3 -0.09 1.46 5.41; H4 0.16 -0.14 7.22; Si5 1.89 -0.94 4.71; H6 1.92 -2.41 5.00; H7 1.85 -0.77 3.22; Si8 3.79 0.08 5.62; H9 3.83 1.52 5.24; H10 3.71 -0.02 7.11; H11 5.06 -0.58 5.18; F(l) -0.94 0.38 2.59; F(l) 4.76 0.86 2.44; F(l) -0.76 -2.40 2.91"}, "notes": ["Si3H8* is bound differently on the clean face (Si to 1 Rh and 1 Si; H to 1 Rh (×2); H to 1 Si (×2); Si to 1 Rh), so the two faces' values are of unlike states."], "doubts": ["Some of these results are doubtful; see the notes after them."], "notes_on_the_results": {"doubts": ["On PET-MAD 8 of 56 starts of Si3H8* broke up, so it may split where it reaches the slab, as most of those starts put it in a ready hole in the layer. Its state is only the lowest that stayed whole.", "In rev-vdW-DF2 3 of 5 starts of Si3H8* on the clean face didn't stay as they were. The lowest of those became SiH3SiHSiH3* + H*, 0.37 eV below the given state, which may be short-lived.", "On PET-MAD 14 of 48 starts of Si3H8* on the clean face broke up, so it may split as it lands. Its state is only the lowest that stayed whole."]}, "run_times": ["a search for a fragment's layers with the learned potential PET-MAD (144 atoms): 4,945 s on 16 vCPUs (AMD EPYC).", "anneals by molecular dynamics, and relaxations with a learned potential, and not DFT (124 atoms): 67 s on one shared H100.", "relaxations with a learned potential, and not DFT, 2 runs (124 to 135 atoms): 1 to 2 s each on one shared H100.", "rev-vdW-DF2 relaxation of a slab in our DFT code, 9 runs (124 to 135 atoms): 134 to 338 s each on 16 vCPUs (AMD EPYC, Intel Xeon).", "rev-vdW-DF2 single point on a slab in our DFT code, with a search for lower electronic states, 4 runs (124 to 135 atoms): 41 to 423 s each on 16 vCPUs (AMD EPYC).", "a search for a fragment's poses with the learned potential PET-MAD (107 atoms): 366 s on 16 vCPUs (AMD EPYC).", "a search for a fragment's poses among spectators with the learned potential PET-MAD (135 atoms): 1,029 s on 16 vCPUs (Intel Xeon).", "r²SCAN+rVV10 single point on a slab in our DFT code, with a search for lower electronic states, 2 runs (124 to 135 atoms): 180 to 258 s each on 16 vCPUs (AMD EPYC, Intel Xeon).", "optB88-vdW single point on a slab in our DFT code, with a search for lower electronic states, 2 runs (124 to 135 atoms): 46 to 52 s each on 16 vCPUs (AMD EPYC).", "RPBE single point on a slab in our DFT code, with a search for lower electronic states, 2 runs (124 to 135 atoms): 36 to 73 s each on 16 vCPUs (AMD EPYC, Intel Xeon).", "rev-vdW-DF2 force constants of an adsorbate by finite differences in our DFT code, 2 runs (135 atoms): 588 to 2,700 s each on 16 vCPUs (AMD EPYC, Intel Xeon)."]}